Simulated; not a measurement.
{"formula": "BaVS3", "space_group": "Cc", "property": "orbital make-up of the electronic states", "method": {"name": "r²SCAN, with Löwdin's projections of the states", "program": "our DFT code", "known_error": "In our tests on 61 crystals, our DFT code and VASP agreed within 0.05 eV on a centre and 1 point on a share nine times in ten, but another choice of orbitals often changes a share by 10 to 60% of itself, and typically moves a centre by 0.1 eV, or by 0.3 for an early metal's d and 0.7 for a metal's p."}, "notes": ["Our DFT code projects the states on free atoms' orbitals, made orthogonal by Löwdin's method, and our own script averages over energy, so counts and shares are approximate.", "A shell's centre is the mean energy of the middle 80% of its filled states, over all its element's atoms, and its marks are the means around their 10% and 90% points. Its count includes its share of the bonds, so a formally empty shell has one too.", "Energies are from the valence-band top, and states are counted down to −17 eV. A shell may have gaps between its marks, so its centre is a mean and needn't be a level. Weight in a distant band can pull a mark far out, and the centre too.", "The shares of the highest filled and the lowest empty state are means over any states that are degenerate with them. Those within 0.3 eV can differ, since a flatter band nearby can outweigh that state.", "The rest of the states lies in shells that aren't named, such as most elements' outer s, or in no orbital, as between the atoms. Most metals' empty p shells aren't projected on, so their neighbours' counts and shares take in part of that weight.", "The empty d shell of Ba is projected on for the shares, and not for the counts.", "The d shell of Ba is wide enough to take in part of the neighbours' states, so its weight in the filled states can be too high.", "These states are calculated without spin–orbit coupling, which would split Ba 5p.", "The remaining notes are on the crystal's structure and ground state.", "r²SCAN can choose the wrong magnetic order, or give one to a crystal that really has none."], "caution": "The crystal's structure or ground state is in some doubt; see the notes after the results.", "structure": {"cell": {"a": 6.882, "b": 11.82, "c": 5.922, "beta": 99.84}, "sites": [["Ba", "4a", 0, 0.1703, 0], ["V", "4a", 0.0161, 0.457, 0.6855], ["S", "4a", 0.017, 0.2975, 0.5146], ["S", "4a", 0.2461, 0.4381, 0.0302], ["S", "4a", 0.2834, 0.0593, 0.4337]], "relaxed_in": "r²SCAN", "starting_structure": "a calculated one from the Open Quantum Materials Database"}, "values": {"filled_shells": {"Ba 5p": {"electrons_per_atom": 6.0, "centre_eV": -13.0, "lower_mark_eV": -13.7, "upper_mark_eV": -12.1}, "V 3d": {"electrons_per_atom": 3.7, "centre_eV": -2.57, "lower_mark_eV": null, "upper_mark_eV": -0.2}, "S 3p": {"electrons_per_atom": 4.8, "centre_eV": -2.82, "lower_mark_eV": -4.4, "upper_mark_eV": -1.2}}, "shares_within_0.3_eV_of_the_valence_band_top_percent": {"V 3d": 73, "S 3p": 22, "Ba 5d": 2, "the rest": 3}, "shares_within_0.3_eV_of_the_conduction_band_bottom_percent": {"V 3d": 66, "S 3p": 24, "Ba 5d": 5, "the rest": 5}, "shares_of_the_highest_filled_state_percent": {"V 3d": 76, "S 3p": 21, "Ba 5d": 1, "the rest": 2}, "shares_of_the_lowest_empty_state_percent": {"V 3d": 67, "S 3p": 21, "Ba 5d": 9, "the rest": 3}, "other_spins_edge_below_the_valence_band_top_eV": 0.76, "other_spins_edge_above_the_conduction_band_bottom_eV": 0.19, "top_and_bottom_have_opposite_spins": false}, "ground_state": {"method": "r²SCAN", "program": "our DFT code", "energy_above_hull_meV_per_atom": 6, "magnetic_order": "ferromagnetic", "kind_of_order_is_decided_in_this_method": false}, "notes_on_the_results": {"notes": ["Part of V 3d lies far down, among the s bands, which pull its lower mark down to −6.0 eV, so that isn't given as a value.", "The highest energy at which Ba 5p holds most of the states is −12.71 eV, with no empty range between that and the next filled states.", "The remaining notes are on the crystal's structure and ground state.", "The magnetic order is undecided, since the lowest states are too close to rank with confidence.", "The gap depends on the order: in r²SCAN and on the same k-points, another state, with opposed spins and no net moment, has a gap that is 0.11 eV wider.", "Without a U, the gap in r²SCAN of a compound with moments on an open d shell can be several times too narrow."]}, "run_times": {"this_property": ["Our DFT code, r²SCAN single point with density of states, 2 runs (10 atoms, 5×5×5 k-mesh, 10×10×10 k-mesh for the density of states, spin-polarised): 83 s to 1.7 min each on 16 vCPUs (AMD EPYC).", "Of these, the runs added for the analysis of the shells (methods run: r²SCAN) used 27 vCPU-minutes.", "Of these, the runs added for the analysis of the band edges (methods run: r²SCAN) used 22 vCPU-minutes.", "A calculation may also rest on runs that weren't added for it."]}}